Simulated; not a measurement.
{"formula": "CsLi2Sb", "space_group": "Pmmn", "property": "spin–orbit splittings at the band edges", "method": {"name": "r²SCAN with spin–orbit coupling", "program": "dft", "known_error": "In our tests on 11 semiconductors with no atom heavier than tellurium, r²SCAN's split-off energies were typically 5% under the measured ones (in Carrier and Wei, arXiv:cond-mat/0403409), while its gaps are usually too narrow, and its spin splittings have had only one test against measurement (Sakano et al., arXiv:1205.3005)."}, "notes": ["The bands, and so the gap, were made self-consistent with spin–orbit coupling, with no atom moved.", "The crystal has an inversion, which with time reversal keeps every level twofold, so no band's spins are split.", "The remaining notes are on the crystal's structure and ground state.", "The gap in r²SCAN+rVV10 is typically 20 to 30% too narrow, by our tests."], "structure": {"origin_choice": 2, "cell": {"a": 4.794, "b": 7.475, "c": 6.993}, "sites": [["Cs", "2a", 0.25, 0.25, 0.1007], ["Li", "4e", 0.25, 0.0634, 0.5805], ["Sb", "2b", 0.25, 0.75, 0.3616]], "relaxed_in": "r²SCAN+rVV10", "starting_structure": "a calculated one, made by putting other elements into a structure from the Materials Project or the Crystallography Open Database and relaxing it with the learned potential PET-OMat"}, "values": {"r²SCAN_gap_without_the_coupling_eV": 1.29, "r²SCAN_gap_with_the_coupling_eV": 1.24, "valence_top_at": "Γ", "conduction_bottom_at": "Γ", "valence_spin_splitting_meV": 0, "valence_spin_splitting_coefficient_α_eV_Å": 0, "conduction_spin_splitting_meV": 0, "conduction_spin_splitting_coefficient_α_eV_Å": 0}, "ground_state": {"method": "r²SCAN+rVV10", "program": "dft", "energy_above_hull_meV_per_atom": 0, "magnetic_order": "none"}, "notes_on_the_results": {"notes": ["Without the coupling, neither edge is a threefold level that lies clear of the other bands, so no split-off energy is given."]}, "run_times": {"this_property": ["r²SCAN single point, 2 runs (8 atoms): 6 s (54 k-points) and 8 s (160 k-points) on 4 vCPUs (Intel Xeon).", "r²SCAN single point with band energies, 2 runs (8 atoms, 54 k-points): 7 s (bands at 4 k-points) and 13 s (bands at 48 k-points) on 4 vCPUs (Intel Xeon).", "r²SCAN+SOC single point with band energies (8 atoms, 54 k-points, with a search for the band edges over many further k-points): 7 s on 16 vCPUs (AMD EPYC).", "Together these used 4.1 vCPU-minutes."]}}